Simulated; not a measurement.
{"property": "formation energy and charge levels of a defect in a 2D semiconductor or insulator", "host": "monolayer MoSe₂ (2H)", "formula": "MoSe2", "defect": "Y on a site of Mo", "symbol": "Y_Mo", "series": ["Atoms on a site of Mo, in monolayer MoSe₂, with what is put in changing", "Monolayers with Y on the site of a cation, with the host changing"], "method": "Plane-wave PAW DFT in our DFT code, on a free-standing monolayer that repeats only in its plane, with no symmetry and no vibrations. r²SCAN+rVV10 made 62 rough relaxations in a cell of 48 sites at one k-point, from different sites, remade bonds, random moves and net spins, and from the lowest neutral shapes among 120 relaxations in the learned potential PET-MAD and in another. r²SCAN+rVV10 relaxed the lowest few at each charge in the main cell of 108 sites at Γ, and HSE06, which has no dispersion here, relaxed the lowest few of those, and each charge's shape at the next. r²SCAN+rVV10 also tried HSE06's lowest. rev-vdW-DF2 relaxed only r²SCAN+rVV10's lowest, or failing that HSE06's. Each of these three functionals has its own lattice, which is held. Forces were brought under 0.025 eV/Å. The charges from −2 to +2 were tried. The screened hybrid is a single point on HSE06's structure. It is r²SCAN with a share of exact exchange that follows the sheet's calculated screening, from 6% at short range to 100% at long range. Spin–orbit coupling is only in the values that name it, which are single points with any moment along the normal. Each listed charge's lowest state in the main cell was tested by our DFT code's search for lower electronic states. A charged cell is corrected to a lone defect by our own form of the dielectric-slab correction (after Komsa and others, Phys. Rev. X 4, 031044), with r²SCAN+rVV10's static polarisabilities and the far atoms' potentials.", "lab_check_and_known_error": "This kind missed its lab check for levels, sites and ionisation energies, and passed it for the type of doping. The levels were measured by tunnelling in Mo and W dichalcogenides on substrates, while these sheets are free, and are themselves uncertain by 0.1 to 0.35 eV. With spin–orbit shifts added, HSE06's one-electron levels missed 21 measured depths by 0.30 eV on average (14% of the gap, against a mark of 10%), mostly by being shallower, and ordered 87% of clearly different pairs rightly. Its charge transition levels missed 12 by 0.29 eV (15%), the screened hybrid's by 0.27 (14%), and both ordered only 55% rightly. HSE06 had the measured type of doping in 24 of 26 cases, and the site, shape or spin in 10 of 14, some of them measured on thicker crystals, and two hosts' ionisation energies missed by 3% on average. Before doubtful measurements were set aside those were 25 of 29, 10 of 15 and, for three hosts, 6%. No formation energy was checked against a measurement. In r²SCAN+rVV10, and mostly in Mo and W dichalcogenides, a cell about twice as large moved formation energies and levels by 0.02 eV on average (under 1% of the mean energy or gap), though a shallow carrier's can move by 0.2. In that functional VASP repeated 49 formation energies to 0.02 eV on average (0.7% of their mean size), and 99 levels to under 0.01 eV (0.3% of the gap). In 59 cases from across this kind, a search with three times the starts found an HSE06 state that was over 0.1 eV lower (4% of a typical gap) at 10 of 195 charges, by up to 0.85 eV, though at none in a Mo or W dichalcogenide.", "definitions": "A defect counts as named while its guests stay near their sites and no other atom leaves its own by most of a bond. Other defects of the same atoms, such as swaps, weren't searched in full. Charge transition levels are thermodynamic, between the lowest shapes and spins found at each charge, and include the weakly screened energy of charging a sheet in vacuum. Of the band gaps, only the screened hybrid's and G₀W₀'s have that energy too, so a level just beyond another method's edge (a negative depth) can be inside a free sheet's gap. The screened hybrid's depths can be a few tenths of an eV too large, as its gap is mostly wider than G₀W₀'s and lacks spin–orbit coupling. A substrate or a dielectric would narrow the gap, and make donors and acceptors shallower. A carrier spreads over the cell if its mean weight on the outer half of the atoms is over 60% of that on all. A charge that is only such a carrier isn't counted, and a method that doesn't hold a charge has no value for its levels. A defect that is positive at mid-gap acts as a donor, and one that is negative as an acceptor, while a neutral one may still be a deep trap. There two charges are given where a level lies within 0.1 eV, and a neutral defect's spread carrier counts as given up. The screening length is 2π times the in-plane polarisability. One-electron levels are Kohn–Sham eigenvalues above that method's valence band, aligned by the far atoms with no charge correction. They're among the ten bands on either side of the last filled one, less those that spread over the cell. Without spin or spin–orbit coupling each holds two electrons. HSE06's solid reservoirs have r²SCAN+rVV10's cells, which are scaled to its own minimum unless they hold layers, chains or molecules. In a limit that is rich in one of the host's elements, the monolayer sets the other's, and no further compound is considered. A method in which the monolayer is unstable against its elements has no such limits. Heights count from the bent sheet, and nearest atoms are in Å from the defect's middle, with z along the normal. Moments are Hirshfeld's. A small v is a vacancy.", "notes": ["Y_Mo(+1) is counted, in r²SCAN+rVV10 and the runs that start from it, with a net spin of 0 μB.", "Y_Mo(+1) has another spin within 0.05 eV in HSE06, so its spin is undecided.", "Y_Mo(0) is counted, in r²SCAN+rVV10 and the runs that start from it, with a net spin of 1 μB.", "Y_Mo(0) has another spin within 0.05 eV in HSE06, so its spin is undecided.", "Y_Mo(-1) has another spin within 0.05 eV in HSE06, so its spin is undecided.", "Y_Mo(-1) has opposed moments in HSE06, which favours them, so it may be a broken-symmetry stand-in for the true spin state. Its largest moment is 0.5 μB there, and 0.4 in r²SCAN+rVV10.", "In HSE06 the level to the charge +2 lies well inside the valence band, and isn't listed.", "The charge -3 wasn't tried, and may be stable too.", "In the screened hybrid the charge +1 is stable over less than 0.15 eV, which is within the method's error."], "host_values": {"lattice_constants_Å": {"HSE06": [3.281], "r²SCAN+rVV10": [3.304], "rev-vdW-DF2": [3.304]}, "bonds_in_HSE06_Å": {"Mo–Se": [2.51]}, "band_gap_eV": {"HSE06": 1.98, "screened hybrid": 2.44, "r²SCAN+rVV10": 1.57, "rev-vdW-DF2": 1.49, "r²SCAN+rVV10 with spin–orbit coupling": 1.46, "G₀W₀ from r²SCAN, on HSE06's structure": 2.18}, "valence_band_from_the_vacuum_eV": {"HSE06": -5.72, "screened hybrid": -5.99, "r²SCAN+rVV10": -5.58, "rev-vdW-DF2": -5.53, "r²SCAN+rVV10 with spin–orbit coupling": -5.48}, "static_screening_length_in_r²SCAN+rVV10_Å": 49.5, "carriers_trapped_by_the_perfect_sheet": {"about": "In the same cells and methods, the sheet with no defect was searched for a pair of holes or of electrons that traps itself, from joined atoms and broken bonds, and in HSE06 for a single carrier, from a few distortions. A positive depth means that they are lower trapped than in the band, and a negative one that the state is metastable. No barrier to trapping was calculated, and none of this was checked against a measurement.", "states": [{"carriers": "an electron", "structure_in_HSE06": "No bond is made or broken. The largest moment is 0.53 μB, on Mo.", "transition": "(0/-1)", "below_the_conduction_band_eV": {"HSE06": -0.29, "screened hybrid": -0.07}}]}, "formation_energy_eV_per_formula_unit": {"HSE06": -2.31, "r²SCAN+rVV10": -2.05, "rev-vdW-DF2": -1.85}}, "formation_energy_when_neutral_eV": {"caution": "Some of these results are doubtful; see the notes after them.", "from hcp Y and bcc Mo": {"HSE06": 0.46, "r²SCAN+rVV10": 0.11, "rev-vdW-DF2": 0.42}, "on the two limits": "They are lower bounds, since a guest's own compounds with the host's elements may form first, which can raise them by several eV.", "Mo-rich, with Y from hcp Y": {"HSE06": 0.46, "r²SCAN+rVV10": 0.11, "rev-vdW-DF2": 0.42}, "Se-rich, with Y from hcp Y": {"HSE06": -1.85, "r²SCAN+rVV10": -1.94, "rev-vdW-DF2": -1.43}, "notes_on_the_results": {"caution": ["At the charge 0, r²SCAN+rVV10 has another shape or spin than HSE06, and rev-vdW-DF2 starts from that."]}}, "charge_with_the_Fermi_level_at_mid_gap": {"HSE06": "0 or -1", "screened hybrid": "0 or -1", "r²SCAN+rVV10": "0 or -1", "rev-vdW-DF2": "-1"}, "charges_stable_within_the_gap": {"HSE06": [0, -1, -2], "screened hybrid": [1, 0, -1, -2]}, "charge_transition_levels": [{"transition": "(+1/0)", "from_the_vacuum_eV": {"HSE06": -5.84, "screened hybrid": -5.84, "r²SCAN+rVV10": -5.78, "rev-vdW-DF2": -5.72, "r²SCAN+rVV10 with spin–orbit coupling": -5.75}, "above_the_valence_band_eV": {"HSE06": -0.12, "screened hybrid": 0.15, "r²SCAN+rVV10": -0.2, "rev-vdW-DF2": -0.19, "r²SCAN+rVV10 with spin–orbit coupling": -0.27}, "below_the_conduction_band_eV": {"HSE06": 2.09, "screened hybrid": 2.29, "r²SCAN+rVV10": 1.77, "rev-vdW-DF2": 1.68, "r²SCAN+rVV10 with spin–orbit coupling": 1.73}, "notes_on_the_results": {"caution": ["At the charge +1, r²SCAN+rVV10 has another shape or spin than HSE06, and rev-vdW-DF2 starts from that. At the charge 0, r²SCAN+rVV10 has another shape or spin than HSE06, and rev-vdW-DF2 starts from that."]}}, {"transition": "(0/-1)", "caution": "Some of these results are doubtful; see the notes after them.", "from_the_vacuum_eV": {"HSE06": -4.79, "screened hybrid": -4.82, "r²SCAN+rVV10": -4.85, "rev-vdW-DF2": -4.93, "r²SCAN+rVV10 with spin–orbit coupling": -4.84}, "above_the_valence_band_eV": {"HSE06": 0.93, "screened hybrid": 1.17, "r²SCAN+rVV10": 0.73, "rev-vdW-DF2": 0.6, "r²SCAN+rVV10 with spin–orbit coupling": 0.64}, "below_the_conduction_band_eV": {"HSE06": 1.05, "screened hybrid": 1.27, "r²SCAN+rVV10": 0.84, "rev-vdW-DF2": 0.89, "r²SCAN+rVV10 with spin–orbit coupling": 0.82}, "notes_on_the_results": {"caution": ["At the charge 0, r²SCAN+rVV10 has another shape or spin than HSE06, and rev-vdW-DF2 starts from that."]}}, {"transition": "(-1/-2)", "from_the_vacuum_eV": {"HSE06": -3.97, "screened hybrid": -3.99, "r²SCAN+rVV10": -4.0, "rev-vdW-DF2": -4.09, "r²SCAN+rVV10 with spin–orbit coupling": -3.99}, "above_the_valence_band_eV": {"HSE06": 1.75, "screened hybrid": 2.0, "r²SCAN+rVV10": 1.58, "rev-vdW-DF2": 1.45, "r²SCAN+rVV10 with spin–orbit coupling": 1.49}, "below_the_conduction_band_eV": {"HSE06": 0.23, "screened hybrid": 0.44, "r²SCAN+rVV10": -0.01, "rev-vdW-DF2": 0.05, "r²SCAN+rVV10 with spin–orbit coupling": -0.03}}], "agreement_of_the_methods": "HSE06, r²SCAN+rVV10 and rev-vdW-DF2 agree on the sign of the formation energy from the elements, and span 0.35 eV, or 76% of the largest. HSE06, screened hybrid, r²SCAN+rVV10 and rev-vdW-DF2 agree on its charge at mid-gap, though a level lies close to there. From the vacuum, the 4 functionals' (+1/0) levels span 0.12 eV, or 6% of HSE06's gap. From the vacuum, the 4 functionals' (0/-1) levels span 0.14 eV, or 7% of HSE06's gap. From the vacuum, the 4 functionals' (-1/-2) levels span 0.12 eV, or 6% of HSE06's gap.", "states": [{"charge": 1, "method": "HSE06", "net_spin_μB": 2, "structure": "One Y lies on a site of Mo, with 6 Se at 2.72 (×2) and 2.75 (×4) Å and 6 Mo at 3.39 (×2), 3.43 (×2) and 3.49 (×2) Å.", "largest_moments_μB": ["Mo 0.46", "Mo 0.46", "Mo 0.37", "Mo 0.37", "Y 0.14", "Mo 0.06", "Mo 0.06"], "Bader_charges_e": ["Y +1.76"], "one_electron_levels_in_the_gap_eV": {"HSE06": ["0.51: up, empty, 61% on Mo, 33% on Se, 6% on Y", "1.48: up, empty, 73% on Mo, 26% on Se", "0.51: down, empty, 64% on Mo, 30% on Se, 5% on Y", "0.78: down, empty, 68% on Mo, 26% on Se, 6% on Y", "1.01: down, empty, 59% on Mo, 33% on Se, 8% on Y", "1.90: down, empty, 71% on Mo, 28% on Se"], "r²SCAN+rVV10 with spin–orbit coupling": ["0.14 (×2): empty", "0.40 (×2): empty", "1.24 (×2): empty"]}, "charge_correction_eV": 0.68, "nearest_atoms": ["Y 0.00 0.00 0.00", "Se 1.82 -1.05 -1.72", "Se 1.82 -1.05 1.72", "Se -0.04 2.16 1.69", "Se -1.90 -1.05 1.69", "Se -0.04 2.17 -1.69", "Se -1.90 -1.05 -1.69", "Mo 1.72 -2.92 0.00", "Mo 3.39 -0.03 0.00", "Mo 1.64 3.01 0.00", "Mo -1.79 -2.93 0.00", "Mo -1.68 3.06 0.00", "Mo -3.49 -0.08 0.00"], "next_states_found": [{"higher_by_eV": {"HSE06": 0.0}, "net_spin_μB": 0, "structure": "One Y lies on a site of Mo, with 6 Se at 2.72 (×2) and 2.75 (×4) Å and 6 Mo at 3.39 (×2), 3.43 (×2) and 3.49 (×2) Å. Its moments are opposed (a broken-symmetry state), so this isn't a true gap between multiplets."}]}, {"charge": 0, "method": "HSE06", "net_spin_μB": 3, "structure": "One Y lies on a site of Mo, with 6 Se at 2.73 Å and 6 Mo at 3.42 Å.", "largest_moments_μB": ["Mo 0.43", "Mo 0.43", "Mo 0.43", "Mo 0.43", "Mo 0.43", "Mo 0.43", "Y 0.21"], "Bader_charges_e": ["Y +1.75"], "one_electron_levels_in_the_gap_eV": {"HSE06": ["1.46: up, empty, 73% on Mo, 26% on Se", "0.92 (×2): down, empty, 67% on Mo, 27% on Se, 6% on Y", "1.17: down, empty, 58% on Mo, 34% on Se, 8% on Y"], "r²SCAN+rVV10 with spin–orbit coupling": ["0.40: empty", "0.46: empty", "0.57: empty", "1.21: empty", "1.38: empty"]}, "nearest_atoms": ["Y 0.00 0.00 0.00", "Se -1.84 -1.06 1.71", "Se -1.84 -1.06 -1.71", "Se 0.00 2.13 1.72", "Se 0.00 2.13 -1.71", "Se 1.84 -1.06 1.72", "Se 1.84 -1.06 -1.72", "Mo 3.42 -0.06 0.00", "Mo 1.66 2.99 0.00", "Mo -3.42 -0.06 0.00", "Mo -1.66 2.99 0.00", "Mo 1.76 -2.93 0.00", "Mo -1.76 -2.93 0.00"], "next_states_found": [{"higher_by_eV": {"HSE06": 0.01}, "net_spin_μB": 1, "structure": "One Y lies on a site of Mo, with 6 Se at 2.73 Å and 6 Mo at 3.42 Å. Its moments are opposed (a broken-symmetry state), so this isn't a true gap between multiplets."}]}, {"charge": -1, "method": "HSE06", "net_spin_μB": 0, "structure": "One Y lies on a site of Mo, with 6 Se at 2.72 (×4) and 2.74 (×2) Å and 6 Mo at 3.37 (×2), 3.41 (×2) and 3.43 (×2) Å.", "largest_moments_μB": ["Mo -0.50", "Mo 0.50", "Mo 0.32", "Mo -0.32", "Mo -0.17", "Mo 0.17"], "Bader_charges_e": ["Y +1.73"], "one_electron_levels_in_the_gap_eV": {"HSE06": ["0.11: up, filled, 66% on Mo, 31% on Se", "0.30: up, filled, 66% on Mo, 28% on Se, 5% on Y", "1.09: up, empty, 60% on Mo, 32% on Se, 7% on Y", "1.87: up, empty, 69% on Mo, 30% on Se", "0.11: down, filled, 66% on Mo, 31% on Se", "0.30: down, filled, 66% on Mo, 28% on Se, 5% on Y", "1.09: down, empty, 60% on Mo, 32% on Se, 7% on Y", "1.87: down, empty, 69% on Mo, 30% on Se"], "r²SCAN+rVV10 with spin–orbit coupling": ["0.06 (×2): filled", "0.18: filled", "0.27: filled", "0.57: empty", "0.61: empty", "1.40: empty"]}, "charge_correction_eV": 0.74, "nearest_atoms": ["Y 0.00 0.00 0.00", "Se 1.84 -1.05 1.71", "Se 1.84 -1.05 -1.71", "Se -1.84 -1.05 1.71", "Se -1.84 -1.05 -1.71", "Se 0.00 2.14 1.71", "Se 0.00 2.14 -1.71", "Mo 1.70 -2.91 0.00", "Mo -1.70 -2.91 0.00", "Mo -3.41 -0.06 0.00", "Mo 3.41 -0.06 0.00", "Mo -1.65 3.01 0.00", "Mo 1.65 3.01 0.00"], "next_states_found": [{"higher_by_eV": {"HSE06": 0.0}, "net_spin_μB": 2, "structure": "One Y lies on a site of Mo, with 6 Se at 2.72 (×4) and 2.74 (×2) Å and 6 Mo at 3.37 (×2), 3.41 (×2) and 3.44 (×2) Å."}]}, {"charge": -2, "method": "HSE06", "net_spin_μB": 1, "structure": "One Y lies on a site of Mo, with 6 Se at 2.70 (×2) and 2.73 (×4) Å and 6 Mo at 3.34 (×2), 3.39 (×2) and 3.44 (×2) Å.", "largest_moments_μB": ["Mo 0.41", "Mo 0.41", "Mo 0.09", "Mo 0.09", "Mo -0.08", "Mo -0.08", "Y 0.07"], "Bader_charges_e": ["Y +1.72"], "one_electron_levels_in_the_gap_eV": {"HSE06": ["0.25: up, filled, 59% on Mo, 36% on Se", "0.34: up, filled, 68% on Mo, 27% on Se, 5% on Y", "0.53: up, filled, 57% on Mo, 35% on Se, 8% on Y", "1.91: up, empty, 69% on Mo, 30% on Se", "0.42: down, filled, 66% on Mo, 29% on Se, 6% on Y", "0.50: down, filled, 61% on Mo, 33% on Se, 7% on Y", "1.23: down, empty, 60% on Mo, 33% on Se, 7% on Y"], "r²SCAN+rVV10 with spin–orbit coupling": ["0.19: filled", "0.30: filled", "0.37: filled", "0.46 (×2): filled", "0.72: empty"]}, "charge_correction_eV": 2.95, "nearest_atoms": ["Y 0.00 0.00 0.01", "Se 1.79 -1.03 1.75", "Se 1.79 -1.03 -1.74", "Se -0.04 2.13 -1.71", "Se -1.86 -1.03 -1.71", "Se -1.87 -1.03 1.72", "Se -0.04 2.13 1.72", "Mo 1.67 -2.90 0.00", "Mo 3.34 0.00 0.00", "Mo 1.64 2.96 0.00", "Mo -1.75 -2.90 0.00", "Mo -3.44 -0.06 0.00", "Mo -1.67 3.01 0.01"]}], "run_times": ["r²SCAN+rVV10 single point in our DFT code (48 atoms): 16 s on 4 vCPUs (AMD EPYC).", "r²SCAN+rVV10 rough relaxations of the search, up to eight in turn, in our DFT code, 16 runs (48 atoms): 63 to 3,996 s each on 4 vCPUs (AMD EPYC, Intel Xeon).", "relaxations with a learned potential, and not DFT (48 atoms): 5 s on one shared H100.", "relaxations with the learned potential PET-MAD, and not DFT (48 atoms): 89 s on 16 vCPUs (AMD EPYC).", "r²SCAN+rVV10 single point in our DFT code, 7 runs (108 atoms): 37 to 164 s each on 16 vCPUs (AMD EPYC, Intel Xeon).", "r²SCAN+rVV10 relaxation in our DFT code, 8 runs (108 atoms): 83 to 233 s each on 16 vCPUs (AMD EPYC, Intel Xeon).", "HSE06 single point in our DFT code (108 atoms): 18 s on one H200.", "HSE06 relaxation in our DFT code, 10 runs (108 atoms): 15 to 26 s each on one H200.", "HSE06 relaxation in our DFT code (108 atoms): 858 s on 16 vCPUs (Intel Xeon).", "HSE06 search for a lower electronic state in our DFT code (108 atoms): 47 s on one H100.", "r²SCAN+rVV10 search for a lower electronic state in our DFT code, 7 runs (108 atoms): 251 to 2,363 s each on 16 vCPUs (AMD EPYC, Intel Xeon).", "screened hybrid single point in our DFT code (108 atoms): 23 s on one H200.", "screened hybrid single point with a search for a lower electronic state in our DFT code (108 atoms): 125 s on one H100.", "rev-vdW-DF2 single point in our DFT code (108 atoms): 30 s on 16 vCPUs (AMD EPYC).", "rev-vdW-DF2 relaxation with a search for a lower electronic state in our DFT code, 5 runs (108 atoms): 250 to 446 s each on 16 vCPUs (AMD EPYC, Intel Xeon).", "r²SCAN+rVV10 spin–orbit single point in our DFT code (108 atoms): 14 s on one H200.", "r²SCAN+rVV10 spin–orbit single point with a search for a lower electronic state in our DFT code, 3 runs (108 atoms): 46 to 57 s each on one H100.", "HSE06 search for a lower electronic state in our DFT code, 4 runs (108 atoms): 44 to 57 s each on one H200.", "screened hybrid single point with a search for a lower electronic state in our DFT code, 4 runs (108 atoms): 93 to 126 s each on one H200.", "r²SCAN+rVV10 spin–orbit single point with a search for a lower electronic state in our DFT code, 2 runs (108 atoms): 39 to 46 s each on one H200."]}